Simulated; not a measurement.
{"material": "amorphous Si₈₄Al₁₀B₆ oxide", "nominal_atomic_percent": {"Al": 3.42, "B": 2.05, "O": 65.75, "Si": 28.77}, "how_its_cells_were_made": "The learned potential PET-MAD-S 1.6 cooled 6 melts of about 101 atoms (starting temperature 4300 to 4500 K) at 120 K/ps, with its pressure corrected to DFT's, to 45% of their starting temperature, and then to 300 K in a few ps. VASP, in r²SCAN+rVV10 without spin, then relaxed each glass's atoms and volume at 0 K. Springs kept the hot anions from pairing. So fast a quench leaves more disorder than a real glass has, and the composition may really crystallise or unmix.", "cell": "Number 2 of 6. One cell's values scatter about the glass's.", "atoms_in_the_cell": {"Al": 3, "B": 3, "O": 67, "Si": 29}, "structure": {"method": "A learned potential's quench, last relaxed in r²SCAN+rVV10 by our DFT code.", "cubic_cell_side_angstrom": 11.416, "positions_angstrom": {"Al": [[5.31, 4.5, 7.77], [1.03, 3.41, 1.79], [7.54, 5.32, 10.3]], "B": [[0.23, 8.23, 7.87], [0.81, 5.61, 3.78], [7.12, 6.78, 8.37]], "O": [[4.94, 10.22, 9.36], [2.09, 5.61, 10.15], [11.18, 8.66, 1.24], [3.1, 6.69, 6.13], [6.11, 9.65, 6.24], [9.84, 9.59, 4.68], [6.46, 5.63, 8.66], [4.52, 2.08, 3.41], [1.71, 6.33, 3.07], [0.48, 5.83, 5.08], [2.57, 4.13, 1.99], [10.8, 4.67, 9.73], [0.17, 4.5, 3.15], [8.75, 7.88, 0.49], [11.41, 9.87, 10.35], [4.54, 0.19, 7.24], [2.89, 1.1, 0.34], [10.39, 5.21, 7.29], [6.29, 5.74, 11.4], [9.65, 7.48, 2.96], [7.33, 2.31, 10.37], [2.39, 1.24, 4.7], [8.46, 3.98, 8.79], [5.24, 5.01, 6.16], [4.21, 4.26, 11.07], [0.42, 7.32, 8.89], [10.48, 2.6, 7.85], [10.6, 9.1, 7.94], [7.68, 8.2, 4.66], [1.77, 10.24, 0.86], [6.13, 3.02, 8.06], [9.77, 7.13, 5.61], [8.32, 1.25, 1.2], [4.43, 10.27, 0.5], [9.83, 0.45, 6.2], [9.6, 2.82, 2.9], [2.27, 2.95, 9.99], [7.97, 7.05, 9.52], [0.1, 0.03, 4.23], [4.58, 11.14, 4.76], [8.78, 4.71, 11.33], [8.92, 0.44, 3.71], [5.35, 7.38, 5.13], [8.82, 9.55, 9.83], [1.8, 8.03, 10.98], [5.54, 4.13, 1.97], [1.12, 8.32, 6.84], [3.76, 4.55, 8.47], [6.47, 8.74, 10.86], [7.11, 7.51, 7.24], [0.98, 1.87, 2.53], [3.52, 9.31, 6.51], [0.02, 2.55, 4.86], [2.59, 0.27, 9.2], [11.27, 3.62, 0.58], [8.17, 1.42, 7.97], [10.26, 0.13, 8.78], [5.75, 1.72, 1.07], [4.57, 1.44, 9.7], [7.08, 2.33, 3.24], [4.05, 6.2, 1.47], [3.92, 5.42, 3.97], [10.72, 6.17, 0.73], [2.97, 7.67, 8.59], [3.29, 11.3, 2.62], [6.76, 11.25, 11.02], [9.63, 4.54, 4.91]], "Si": [[5.69, 2.6, 2.44], [4.67, 10.4, 6.17], [8.02, 8.38, 10.57], [7.46, 2.61, 8.77], [3.08, 5.53, 2.59], [3.71, 0.77, 3.88], [10.01, 11.19, 4.72], [0.91, 1.41, 4.06], [5.06, 5.11, 0.75], [2.99, 1.53, 10.22], [10.27, 10.01, 9.24], [2.72, 7.99, 7.0], [3.1, 4.37, 9.89], [4.4, 6.08, 5.35], [10.42, 5.68, 5.77], [10.38, 4.76, 11.33], [0.83, 9.19, 0.14], [1.85, 7.12, 9.65], [10.1, 4.08, 8.42], [9.73, 1.14, 7.65], [9.26, 8.12, 4.42], [4.19, 0.12, 8.79], [10.07, 7.51, 1.37], [6.56, 8.16, 5.82], [10.5, 3.54, 4.0], [7.04, 1.3, 0.18], [8.48, 1.67, 2.76], [3.12, 11.07, 1.06], [5.62, 10.12, 10.83]]}}, "density": {"method": "The volume that VASP's r²SCAN+rVV10 gave after the learned potential's quench.", "known_error": "It was 4% from the measured density (root mean square) in 45 oxide glasses and dense films.", "g_per_cm3": 2.23}, "thermal_conductivity": {"method": "Calculated by the harmonic theory of Allen and Feldman, in r²SCAN+rVV10 without spin, by our plane-wave PAW DFT code. That relaxed the cell's atoms again at its volume, to 0.003 eV/Å, and found its force constants by perturbation theory, at 500 eV and Γ. They were interpolated to 4×4×4 wavevectors, with the long-ranged forces of the Born charges. A mode's diffusivity sums its couplings to the others by the heat flux, and we gave that sum's delta function a Gaussian's standard deviation of 1.5 meV, which is four spacings of the lower half of the modes. The modes have Bose–Einstein statistics, and the structure is frozen at every temperature. Anharmonicity, the long free paths of sound waves, any electrons' heat and a film's interfaces are left out.", "known_error": "It usually reads low, and it failed its check on films. For about 55 bulk oxide glasses at room temperature, it gave a median 0.8 of the measured value, and 0.65 to 1.1 for eight in ten. About a quarter of those were measured as diffusivities, which we multiplied by our own heat capacities. For 19 oxide and nitride films the median was 0.8 too, but that range was 0.5 to 1.6, and it predicted the changes between one laboratory's films no better than assuming none. In–Zn and In–Ga–Zn oxides read 0.45 to 0.75, and no oxide of Hf or Zr could be checked. Other temperatures are nearly unchecked, and the cold values can be much lower still, as Si₃N₄'s was at 100 K.", "at_300_k_w_per_m_k": 0.919, "along_x_y_and_z_at_300_k_w_per_m_k": [0.856, 0.857, 1.04], "by_temperature_w_per_m_k": {"100 K": 0.47, "150 K": 0.647, "200 K": 0.768, "250 K": 0.854, "300 K": 0.919, "400 K": 1.01, "500 K": 1.06, "600 K": 1.1}}, "dielectric_response": {"method": "Perturbation theory in r²SCAN+rVV10 by our DFT code, on a shifted 2×2×2 mesh, with the ions' part from the harmonic modes at Γ. One soft mode can dominate that part in a cell.", "known_error": "These weren't themselves checked against measurements. In 356 oxide cells both constants were a median 2% above those of a method in VASP, whose static constant erred by about 25% against measured oxides. That one was 1.6 to 1.8 times too high for five of nine films with much La or Zr, and only 0.4 to 0.6 of the four highest measured constants, those of Nb₂O₅, SrTa₂O₆, LaLuO₃ and a bismuth borate.", "electronic_dielectric_constant": 2.17, "static_dielectric_constant": 3.95, "mean_born_charges_e": {"Al": 2.65, "B": 2.08, "O": -1.59, "Si": 3.19}}, "run_times": ["r²SCAN+rVV10 relaxation, perturbation theory with a field and Allen–Feldman sums in our DFT code (102 atoms): 372 s on 16 vCPUs (AMD EPYC)."]}